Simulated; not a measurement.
{"formula": "C13H18N2O4", "space_group": "Cc", "property": "refractive index and optical absorption", "method": {"name": "r²SCAN+rVV10 by independent particles, moved to HSE06's gap, without excitons, local fields, phonons or spin–orbit coupling", "program": "dft", "known_error": "In our tests on three crystals of molecules or rare-gas atoms the refractive index was 6 to 9% too high, partly because their relaxed cells are denser than the measured ones."}, "notes": ["Local fields, which are strong in a molecule or a molecular ion, would lower the index most along its bonds, and can halve the birefringence, though they hardly changed a carbonate's.", "The onsets rest on HSE06's gap, which is too narrow in such crystals, and leave out excitons, which lower a real edge and so take back much of that error, or reverse it. In our two tests, that gap lay 0.3 and 0.4 eV above the measured edge of absorption.", "Coordinates of k are in the reciprocal axes of the conventional cell.", "The remaining notes are on the crystal's structure and ground state.", "In a crystal of molecules, the gap in r²SCAN+rVV10 was typically 35 to 45% narrower than by G₀W₀ in our tests."], "caution": "The crystal's structure or ground state is in some doubt; see the notes after the results.", "values": {"refractive_index_at_long_wavelengths": 1.72, "electronic_permittivity": 2.96, "refractive_index_at_589_nm": 1.77, "refractive_index_at_589_nm_by_polarisation": {"at 30° from a": 1.51, "along b": 1.88, "at 23° from c": 1.89}, "birefringence_at_long_wavelengths": 0.336, "birefringence_at_589_nm": 0.38, "abbe_number": 21, "onset_of_direct_absorption_at_1_per_μm_eV": 4.11, "onset_above_band_gap_eV": 0.02, "onset_of_direct_absorption_at_10_per_μm_eV": 4.12, "direct_absorption_at_589_nm_per_μm": 0, "efficiency_of_an_ideal_solar_cell_0.5_μm_thick_by_direct_absorption_percent": 0.0}, "structure": {"cell": {"a": 11.342, "b": 12.901, "c": 8.939, "beta": 96.65}, "sites": [["C", "4a", 0, 0.0426, 0], ["C", "4a", -0.0031, 0.2457, 0.107], ["C", "4a", 0.0507, 0.1236, 0.9235], ["C", "4a", 0.0488, 0.2237, 0.9741], ["C", "4a", 0.1918, 0.1784, 0.5881], ["C", "4a", 0.2388, 0.1881, 0.4387], ["C", "4a", 0.2396, 0.2843, 0.3673], ["C", "4a", 0.2826, 0.2944, 0.2291], ["C", "4a", 0.2834, 0.1021, 0.3684], ["C", "4a", 0.3267, 0.2085, 0.1588], ["C", "4a", 0.3271, 0.1122, 0.2304], ["C", "4a", 0.3713, 0.2185, 0.0087], ["C", "4a", 0.4504, 0.4335, 0.6277], ["H", "4a", 0.0278, 0.4014, 0.1178], ["H", "4a", 0.0253, 0.433, 0.5303], ["H", "4a", 0.0912, 0.1067, 0.8224], ["H", "4a", 0.0858, 0.2872, 0.9153], ["H", "4a", 0.0955, 0.1897, 0.5759], ["H", "4a", 0.1337, 0.456, 0.6572], ["H", "4a", 0.1654, 0.4765, 0.9132], ["H", "4a", 0.2114, 0.1021, 0.6375], ["H", "4a", 0.206, 0.3519, 0.4207], ["H", "4a", 0.23, 0.2373, 0.6675], ["H", "4a", 0.2594, 0.3937, 0.8821], ["H", "4a", 0.281, 0.3694, 0.1743], ["H", "4a", 0.2861, 0.0268, 0.4232], ["H", "4a", 0.3618, 0.0452, 0.1769], ["H", "4a", 0.408, 0.4895, 0.6941], ["H", "4a", 0.4172, 0.3197, 0.7819], ["H", "4a", 0.4585, 0.1515, 0.7682], ["H", "4a", 0.4987, 0.4633, 0.9609], ["O", "4a", 0.0925, 0.4798, 0.5599], ["O", "4a", 0.205, 0.4452, 0.8322], ["O", "4a", 0.3679, 0.3073, 0.9468], ["O", "4a", 0.4107, 0.139, 0.9495], ["N", "4a", -0.0104, 0.3395, 0.1653], ["N", "4a", 0.4511, 0.335, 0.6792]], "relaxed_in": "r²SCAN+rVV10", "starting_structure": "a measured one from the Crystallography Open Database"}, "ground_state": {"method": "r²SCAN+rVV10", "program": "dft", "energy_above_hull_meV_per_atom": 116, "magnetic_order": "none"}, "notes_on_the_results": {"notes": ["Every transition is moved up by 0.81 eV, which makes the least direct gap 4.11 eV, as in HSE06. The band gap in HSE06 is 4.09 eV, and without phonons nothing is absorbed between the two.", "The transition across r²SCAN+rVV10's least direct gap, at a point near k = (0.54, 0, 0.31), is weak: its Kane energy 2|p|²/m is 0.28 eV, as a mean over polarisations. The first transition at that point whose mean Kane energy is 1 eV or more lies 1.03 eV higher. But absorption is strong just above that gap, so the transition across the least direct gap doesn't describe the edge.", "The polarisations' onsets lie close together: their spread, from where one reaches 1 per μm to where all do, is 0.04 eV.", "Up to 11 eV, the mean ε₂, smoothed by 0.1 eV, has 7 peaks, of which the lowest in energy and the most prominent are 1.4 at 4.2 eV, 5.3 at 5.3 eV, 3.2 at 6.4 eV and 1.5 at 7.6 eV.", "The remaining notes are on the crystal's structure and ground state.", "Its volume ends 9% smaller and its cell's a ends 7% shorter than in the measured structure from which it began. The calculation leaves out thermal and zero-point expansion."]}, "run_times": {"this_property": ["HSE06 single point with band energies (74 atoms, 12 k-points, bands at 6 k-points): 30 s on 32 vCPUs (AMD EPYC).", "r²SCAN+rVV10 single point with independent-particle optics (74 atoms, 30 k-points, 270 bands, k·p interpolation between the k-points): 37 s on 16 vCPUs (AMD EPYC).", "r²SCAN+rVV10 single point with independent-particle optics (74 atoms, 30 k-points, 1 k-point for the optics, 100 empty bands): 38 s on 16 vCPUs (AMD EPYC).", "Together these used 36 vCPU-minutes."]}}